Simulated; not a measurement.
{"formula": "BiGaO3", "space_group": "R3c", "property": "electric field gradients and quadrupole couplings", "method": {"name": "r²SCAN", "program": "dft", "known_error": "In our tests on 74 crystals, 83 quadrupole couplings of various elements lay typically 10% from the measured ones, and within 25% four times in five, though small ones can be far off."}, "notes": ["The gradients are for atoms at rest. Vzz is the tensor's principal value of largest size. A coupling is the size of eQVzz/h, for the isotope's tabulated quadrupole moment Q (Stone, IAEA, INDC(NDS)-0833, 2021, and for Bi arXiv:2503.19488). The gradients are calculated with harder PAW data than usual, which can change the gradients at elements other than Bi by about a tenth.", "Spin–orbit coupling is left out, which can move the gradients at and beside Bi. In our tests it moved some heavy elements' by next to nothing, and Bi's in Bi₂Se₃ by over half.", "The remaining notes are on the crystal's structure and ground state.", "With spin–orbit coupling a gap in r²SCAN is usually too narrow, so it needn't be nearer the real one than the gap without."], "caution": "The crystal's structure or ground state is in some doubt; see the notes after the results.", "structure": {"cell": {"a": 5.528, "c": 13.744}, "sites": [["Bi", "6a", 0, 0, 0], ["Ga", "6a", 0, 0, 0.2228], ["O", "18b", 0.1174, 0.3508, 0.2878]], "relaxed_in": "r²SCAN", "starting_structure": "a calculated one from the Materials Project"}, "values": {"sites": {"Bi": {"Vzz_1e21_V_per_m2": -36.2, "asymmetry": 0.0, "Vzz_axis": "along c", "isotope": "209Bi", "quadrupole_coupling_size_MHz": 370, "highest_NQR_line_MHz": 61.6}, "Ga": {"Vzz_1e21_V_per_m2": 2.85, "asymmetry": 0.0, "isotope": "69Ga", "quadrupole_coupling_size_MHz": 11.8, "highest_NQR_line_MHz": 5.88}, "O": {"Vzz_1e21_V_per_m2": -4.56, "asymmetry": 0.7, "isotope": "17O", "quadrupole_coupling_size_MHz": 2.82, "highest_NQR_line_MHz": 0.784}}}, "ground_state": {"method": "r²SCAN", "program": "dft", "energy_above_hull_meV_per_atom": 51, "magnetic_order": "none"}, "notes_on_the_results": {"notes": ["By Löwdin's projections, Bi's p orbital along the axis of Vzz holds 0.59 electrons, and the two across it 0.50 each on average. These counts move charge from anions to cations, so they compare only between sites with like neighbours, and to about 0.03 electron. In our tests an imbalance of under 0.2 electron followed the gradient poorly.", "The remaining notes are on the crystal's structure and ground state.", "Another structure of this formula, a measured one (COD 4002370) in space group Pcca, lies 35 meV per atom below the crystal.", "Without spin–orbit coupling, a wide gap in r²SCAN of an oxide of Bi is typically within about 10% of the measured edge of absorption."]}, "run_times": {"this_property": ["r²SCAN single point with electric field gradients (10 atoms, 7×7×7 k-mesh, 800 eV cutoff): 29 s on 4 vCPUs (AMD EPYC).", "r²SCAN single point (10 atoms, 7×7×7 k-mesh): 13 s on 4 vCPUs (AMD EPYC).", "Together these used 2.8 vCPU-minutes."]}}